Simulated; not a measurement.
{"formula": "Li4MgAu2Sn", "space_group": "P-4m2", "property": "band gap", "method": {"name": "HSE06, without phonons or spin–orbit coupling", "program": "dft", "known_error": "In our tests HSE06 closed several narrow gaps, of up to 0.3 eV, and an optical one of 0.75 eV. A zero can also be false where the real crystal has a lower symmetry."}, "values": {"band_gap_eV": 0.0, "band_gap_with_spin_orbit_eV": null}, "structure": {"cell": {"a": 4.561, "c": 6.432}, "sites": [["Li", "1a", 0, 0, 0], ["Li", "1c", 0.5, 0.5, 0.5], ["Li", "2g", 0, 0.5, 0.2478], ["Mg", "1b", 0.5, 0.5, 0], ["Au", "2g", 0, 0.5, 0.7569], ["Sn", "1d", 0, 0, 0.5]], "relaxed_in": "r²SCAN", "starting_structure": "a calculated one from the Open Quantum Materials Database"}, "ground_state": {"method": "r²SCAN", "program": "dft", "energy_above_hull_meV_per_atom": 11, "band_gap_eV": 0.0, "band_gap_with_spin_orbit_eV": 0.0, "magnetic_order": "none"}, "notes_on_the_results": {"notes": ["HSE06 with spin–orbit coupling wasn't run, since so plain a metal would have no gap with it either."]}, "run_times": {"this_property": ["HSE06 single point with band energies (8 atoms, 108 k-points, bands at 3 k-points): 7 s on 16 vCPUs (AMD EPYC)."]}}